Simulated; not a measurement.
{"formula": "V2GeC", "space_group": "P6_3/mmc", "property": "the optical frequencies, with the atoms that move in each", "method": {"name": "lattice dynamics at Γ, starting from the crystal as relaxed in RPBE", "program": "our DFT code", "run_in": "RPBE", "as_run": ["Our DFT code calculated the vibrations at Γ by perturbation theory in RPBE, for the relaxed crystal."], "in_general": "The harmonic frequencies at the zone centre of the primitive cell are calculated in the ground state's own method and magnetic order, for a metal or an insulator. They leave out the longitudinal shift, anharmonicity and the rest of the zone, so they can't show that a crystal is stable. Against 15 or more crystals' measurements, r²SCAN's and HSE06's highest frequency was typically 2 or 3% off, more if soft. Our DFT code gives the force constants, or VASP the forces on displaced atoms, from which our own scripts take them. The scripts impose the crystal's symmetry and the acoustic sum rule, and find the modes."}, "notes": ["Our DFT code calculated the vibrations at Γ by perturbation theory in RPBE, for the relaxed crystal."], "structure": {"cell": {"a": 3.023, "c": 12.306}, "sites": [["V", "4f", "1/3", "2/3", 0.5872], ["Ge", "2c", "1/3", "2/3", 0.25], ["C", "2a", 0, 0, 0]], "relaxed_in": "RPBE", "starting_structure": "a calculated one from the Materials Project"}, "values": {"lowest_optical_vibration_at_Γ_in_cm⁻¹": 108, "highest_vibration_at_Γ_without_the_longitudinal_shift_in_cm⁻¹": 660}, "notes_on_the_results": {"notes": ["Optical vibrations at Γ in cm⁻¹, each with the element that has the largest share of its kinetic energy: 108 (×2, 97% Ge), 110 (×2, 90% V), 145 (×2, 61% Ge), 152 (91% V), 186 (90% Ge), 250 (×2, 97% V), 253 (×2, 100% V), 267 (61% Ge), 306 (100% V), 339 (90% V), 610 (91% C), 611 (90% C), 657 (×2, 90% C), 660 (×2, 90% C).", "Each element's frequency in cm⁻¹, if one of its atoms moved in every primitive cell, all in step, with the other atoms held, as a root mean square over sites and directions: V 254, Ge 152 and C 612. That leaves out the forces between an atom and its own copies, the nearest 3.0 Å away, so an atom that moved alone could be far faster. The root mean square of all the frequencies at Γ, with the three acoustic ones as zero, is 363 cm⁻¹."]}, "run_times": {"this_calculation": ["Our DFT code, RPBE DFPT Γ-point phonons with their ground state (8 atoms, 1,024 k-points): 56 s on 16 vCPUs (AMD EPYC)."]}}